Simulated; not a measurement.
{"formula": "Ta2NiSe7", "space_group": "C2/m", "property": "vacancy", "of": {"defect": "Ni vacancy", "charge": 0}, "method": {"name": "r²SCAN+rVV10 supercell, relaxed in a fixed cell", "program": "dft", "known_error": "In 25 pure metals the vacancy's energy was 0.3 eV from the measured one on average and up to 1.1 eV off; no alloy or metallic compound was checked, and of magnetic compounds only two oxides, whose O vacancies were 0.3 and 0.9 eV too high."}, "notes": ["It is in a supercell of 100 atoms that repeats every 11.2 Å.", "In the compound the chemical potential of Ni is at most its element's, and wherever it is lower, the vacancy costs less by as much.", "The values leave out spin–orbit coupling."], "structure": {"cell": {"a": 13.997, "b": 3.495, "c": 18.633, "beta": 108.59}, "sites": [["Ni", "4i", 0.1896, 0, 0.2112], ["Ta", "4i", 0.2723, 0, 0.9106], ["Ta", "4i", 0.3477, 0, 0.6012], ["Se", "4i", 0.0223, 0, 0.4178], ["Se", "4i", 0.0668, 0, 0.2943], ["Se", "4i", 0.1353, 0, 0.9879], ["Se", "4i", 0.2394, 0, 0.7004], ["Se", "4i", 0.3002, 0, 0.4465], ["Se", "4i", 0.3429, 0, 0.1727], ["Se", "4i", 0.4161, 0, 0.8607]], "relaxed_in": "r²SCAN+rVV10", "starting_structure": "a calculated one from the Materials Project"}, "values": {"formation_energy_with_its_atom_put_in_its_element_eV": 1.91, "the_same_with_no_atom_moved_eV": 2.52, "element_as": "ferromagnetic fcc Ni (space group Fm-3m)", "change_of_net_moment_muB": 0.0}, "ground_state": {"method": "r²SCAN+rVV10", "program": "dft", "energy_above_hull_meV_per_atom": 10, "magnetic_order": "none"}, "notes_on_the_results": {"notes": ["Relaxing moves the nearest atoms: 6 Se by between 0.48 Å inwards and 0.39 Å outwards. The distances that shorten by 0.4 Å or more, to under 3.6 Å, are 2 Se–Se from 3.21 to 2.42 Å.", "A learned potential (PET-OMat) gave DFT its first guess. It also pushed the atoms around this vacancy to look for other minima, and the lowest that it reached in that way led DFT to a higher form. Also relaxed: the same site from the undistorted crystal, 0.31 eV higher (its largest move is Se's 0.22 Å); the same site from a pushed guess, 0.50 eV higher (its largest move is Se's 0.50 Å and its shortest new contact is Se–Se at 2.52 Å). That comparison is only on the relaxation's coarser k-points."]}, "run_times": {"this_property": ["The learned potential PET-OMat, relaxations of a supercell with a vacancy (99 atoms, 1 defect position): 93 s on 16 vCPUs (AMD EPYC).", "r²SCAN+rVV10 relaxation in a fixed cell, 5 runs (9 k-points): from 2.4 min (100 atoms, 6 steps) to 6.5 min (99 atoms, 11 steps) on 16 vCPUs (AMD EPYC), summing to 20 min.", "r²SCAN+rVV10 single point, 11 runs: from 10 s (20 atoms, 45 k-points) to 8.6 min (99 atoms, 96 k-points) on 16 vCPUs (AMD EPYC), summing to 36 min.", "Together these used 16 vCPU-hours.", "Its runs, timed or not, include those on the perfect crystal, but not any shared ones behind its element's energy."]}}